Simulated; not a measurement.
{"material": "ZnS, stress-free", "wanted": "its permittivity, stiffness and piezoelectric constants", "series": ["Wurtzites, in a cell of 48 formula units, stress-free: the host changes"], "method": "Plane-wave PAW DFT in our DFT code, at 0 K, in a neutral periodic cell of 48 formula units, Zn48S48, with a smooth cutoff centred at 570 eV (510 in HSE06). Structures were searched with the learned potential PET-MAD, and relaxed on the forces of r²SCAN+rVV10. The cell's a and c are relaxed, and it keeps its hexagonal shape. Values in r²SCAN, PBEsol, LDA and HSE06 are each relaxed again in that functional, on its own lattice. Gaps are between the last filled and the first empty level on four k-points that include Γ, after a search for lower electronic states. Optical permittivities and Born charges are by perturbation theory, on k-points that our DFT code refines. The ions' harmonic response, the stiffness and the Berry phases are by finite differences on a shifted 2×2×2 k-mesh, and in HSE06 on those four points.", "definitions": "Permittivities are relative and at fixed strain, stiffnesses are at fixed field, and piezoelectric constants are the proper ones. All are those of one domain, with no part from moving walls, hopping defects or a change of phase. Axis 3 is c, from a cation to the anion that it bonds along c, and the tensors are averaged about it. d33f = e33/C33 and e31f = e31 − e33·C13/C33 are a clamped film's, kt² = e33²/(e33² + ε₀·ε33·C33), and the sound speed is the longitudinal one at open circuit. The effective polar frequency is that at which one vibration with all the Born charges' strength would give the ions' part of the permittivity. The shifts are means along axis 3, for a field or a strain along it, and linearity is tested only there. Coordinations are Hoppe's effective ones.", "known_errors": ["Mean errors of r²SCAN+rVV10 against measurements at room temperature, with marks that were set beforehand: undoped wurtzites' stiffness, 5% on 15 values (mark 10%); undoped wurtzites' piezoelectric constants, 17% on 6 values (mark 20%); undoped wurtzites' static permittivity, 8% on 5 values (mark 15%); d33 in wurtzite alloys other than AlScN, 57% on 4 values (mark 30%), which misses; their gain in d33, 37% on 6 changes with doping (mark 50%); wurtzites' optical permittivity, 12% on 11 values (mark 10%) and 37% on 5 changes with doping (mark 50%), which misses.", "Most alloys' measured values are films' or resonators', and laboratories differ by up to about half, so that error may not all be the method's. Strained films, GaN's piezoelectric constants and hosts other than AlN, GaN and ZnO weren't checked against measurements.", "Against denser k-meshes, in three alloys, the semilocal permittivities, stiffnesses and e33 moved by 0.2% at most, and the shears' e by under 2%.", "In 8 polar cells VASP, along our DFT code's patterns of shifts, differed on average by 12.6% in the ions' part of ε33, 1.2% in e33 and 0.3% in C33.", "In 12 nitride alloys, the standard deviation between two or three quasi-random arrangements was 0 to 8% in e33, 1 to 12% in d33f and 0 to 5% in ε33."], "phases": {"wurtzite": {"static_permittivity_33": {"r²SCAN+rVV10": 8.63, "r²SCAN": 8.76, "PBEsol": 9.2, "LDA": 8.99, "HSE06": 8.61}, "static_permittivity_11": {"r²SCAN+rVV10": 8.15, "r²SCAN": 8.24, "PBEsol": 8.66, "LDA": 8.48, "HSE06": 8.09}, "optical_permittivity_33": {"r²SCAN+rVV10": 5.51, "r²SCAN": 5.46, "PBEsol": 6.11, "LDA": 6.21, "HSE06": 5.16}, "optical_permittivity_11": {"r²SCAN+rVV10": 5.39, "r²SCAN": 5.35, "PBEsol": 5.98, "LDA": 6.08, "HSE06": 5.07}, "e33_C_per_m2": {"r²SCAN+rVV10": 0.21, "r²SCAN": 0.16, "PBEsol": 0.17, "LDA": 0.19, "HSE06": 0.16}, "e31_C_per_m2": {"r²SCAN+rVV10": -0.17, "r²SCAN": -0.15, "PBEsol": -0.15, "LDA": -0.17, "HSE06": -0.13}, "e15_C_per_m2": {"r²SCAN+rVV10": -0.13, "r²SCAN": -0.11, "PBEsol": -0.1, "LDA": -0.11, "HSE06": -0.1}, "d33_pm_per_V": {"r²SCAN+rVV10": 2.2, "r²SCAN": 1.8, "PBEsol": 1.9, "LDA": 2.0, "HSE06": 1.8}, "d31_pm_per_V": {"r²SCAN+rVV10": -1.4, "r²SCAN": -1.2, "PBEsol": -1.3, "LDA": -1.3, "HSE06": -1.2}, "d15_pm_per_V": {"r²SCAN+rVV10": -4.5, "r²SCAN": -3.6, "PBEsol": -3.5, "LDA": -3.6, "HSE06": -3.3}, "d33f_pm_per_V": {"r²SCAN+rVV10": 1.35, "r²SCAN": 1.06, "PBEsol": 1.13, "LDA": 1.17, "HSE06": 1.08}, "e31f_C_per_m2": {"r²SCAN+rVV10": -0.24, "r²SCAN": -0.19, "PBEsol": -0.21, "LDA": -0.23, "HSE06": -0.18}, "thickness_coupling_kt2_percent": {"r²SCAN+rVV10": 0.4, "r²SCAN": 0.2, "PBEsol": 0.2, "LDA": 0.3, "HSE06": 0.2}, "C33_GPa": {"r²SCAN+rVV10": 155, "r²SCAN": 152, "PBEsol": 150, "LDA": 164, "HSE06": 143}, "C11_GPa": {"r²SCAN+rVV10": 130, "r²SCAN": 127, "PBEsol": 126, "LDA": 137, "HSE06": 123}, "C12_GPa": {"r²SCAN+rVV10": 62, "r²SCAN": 59, "PBEsol": 59, "LDA": 66, "HSE06": 56}, "C13_GPa": {"r²SCAN+rVV10": 48, "r²SCAN": 45, "PBEsol": 46, "LDA": 51, "HSE06": 43}, "C44_GPa": {"r²SCAN+rVV10": 29, "r²SCAN": 30, "PBEsol": 29, "LDA": 31, "HSE06": 29}, "sound_speed_along_c_km_per_s": {"r²SCAN+rVV10": 6.11, "r²SCAN": 6.07, "PBEsol": 5.98, "LDA": 6.15, "HSE06": 5.95}, "gap_eV": {"r²SCAN+rVV10": 2.78, "r²SCAN": 2.78, "PBEsol": 2.16, "LDA": 2.19, "HSE06": 3.36}, "lattice_constants_A": {"r²SCAN+rVV10": [3.791, 6.226], "r²SCAN": [3.807, 6.248], "PBEsol": [3.782, 6.209], "LDA": [3.738, 6.144], "HSE06": [3.834, 6.279]}, "what_explains_them_in_r²SCAN+rVV10": {"c_over_a": 1.642, "mean_u": 0.374, "least_and_most_buckling_of_a_column_A": [0.78, 0.78], "volume_per_cation_site_A3": 38.74, "density_g_per_cm3": 4.177, "by_element": {"Zn": {"coordination": 4.0, "bond_A": 2.326, "bader_charge_e": 0.97, "born_charge_11_33_e": [1.92, 2.02], "shift_against_S_pm_per_MV_per_cm": 0.33, "shift_against_S_pm_per_percent_of_strain": 1.12}, "S": {"coordination": 4.0, "bond_A": 2.326, "bader_charge_e": -0.97, "born_charge_11_33_e": [-1.92, -2.02]}}, "effective_polar_frequency_11_33_per_cm": [281, 277], "ions'_part_of_the_permittivity_33": {"linear": 3.12, "between fields of ±1 MV/cm": 3.13}, "with_the_ions_clamped": {"e33_C_per_m2": -0.73, "C33_GPa": 187}, "ions'_part_of_e33_C_per_m2": {"linear": 0.94, "between strains of ±0.5%": 0.94}}}}, "r²SCAN+rVV10_structure_of_the_wurtzite_phase": {"cell_A": [[11.372, 0.0, 0.0], [0.0, 13.132, 0.0], [0.0, 0.0, 12.451]], "fractional_positions": {"Zn": "0.0000 0.0000 0.0000; 0.1667 0.2500 0.0000; 0.0000 0.1667 0.2500; 0.1667 0.4167 0.2500; 0.0000 0.0000 0.5000; 0.1667 0.2500 0.5000; 0.0000 0.1667 0.7500; 0.1667 0.4167 0.7500; 0.0000 0.5000 0.0000; 0.1667 0.7500 0.0000; 0.0000 0.6667 0.2500; 0.1667 0.9167 0.2500; 0.0000 0.5000 0.5000; 0.1667 0.7500 0.5000; 0.0000 0.6667 0.7500; 0.1667 0.9167 0.7500; 0.3333 0.0000 0.0000; 0.5000 0.2500 0.0000; 0.3333 0.1667 0.2500; 0.5000 0.4167 0.2500; 0.3333 0.0000 0.5000; 0.5000 0.2500 0.5000; 0.3333 0.1667 0.7500; 0.5000 0.4167 0.7500; 0.3333 0.5000 0.0000; 0.5000 0.7500 0.0000; 0.3333 0.6667 0.2500; 0.5000 0.9167 0.2500; 0.3333 0.5000 0.5000; 0.5000 0.7500 0.5000; 0.3333 0.6667 0.7500; 0.5000 0.9167 0.7500; 0.6667 0.0000 0.0000; 0.8333 0.2500 0.0000; 0.6667 0.1667 0.2500; 0.8333 0.4167 0.2500; 0.6667 0.0000 0.5000; 0.8333 0.2500 0.5000; 0.6667 0.1667 0.7500; 0.8333 0.4167 0.7500; 0.6667 0.5000 0.0000; 0.8333 0.7500 0.0000; 0.6667 0.6667 0.2500; 0.8333 0.9167 0.2500; 0.6667 0.5000 0.5000; 0.8333 0.7500 0.5000; 0.6667 0.6667 0.7500; 0.8333 0.9167 0.7500", "S": "0.0000 0.0000 0.1870; 0.1667 0.2500 0.1870; 0.0000 0.1667 0.4370; 0.1667 0.4167 0.4370; 0.0000 0.0000 0.6870; 0.1667 0.2500 0.6870; 0.0000 0.1667 0.9370; 0.1667 0.4167 0.9370; 0.0000 0.5000 0.1870; 0.1667 0.7500 0.1870; 0.0000 0.6667 0.4370; 0.1667 0.9167 0.4370; 0.0000 0.5000 0.6870; 0.1667 0.7500 0.6870; 0.0000 0.6667 0.9370; 0.1667 0.9167 0.9370; 0.3333 0.0000 0.1870; 0.5000 0.2500 0.1870; 0.3333 0.1667 0.4370; 0.5000 0.4167 0.4370; 0.3333 0.0000 0.6870; 0.5000 0.2500 0.6870; 0.3333 0.1667 0.9370; 0.5000 0.4167 0.9370; 0.3333 0.5000 0.1870; 0.5000 0.7500 0.1870; 0.3333 0.6667 0.4370; 0.5000 0.9167 0.4370; 0.3333 0.5000 0.6870; 0.5000 0.7500 0.6870; 0.3333 0.6667 0.9370; 0.5000 0.9167 0.9370; 0.6667 0.0000 0.1870; 0.8333 0.2500 0.1870; 0.6667 0.1667 0.4370; 0.8333 0.4167 0.4370; 0.6667 0.0000 0.6870; 0.8333 0.2500 0.6870; 0.6667 0.1667 0.9370; 0.8333 0.4167 0.9370; 0.6667 0.5000 0.1870; 0.8333 0.7500 0.1870; 0.6667 0.6667 0.4370; 0.8333 0.9167 0.4370; 0.6667 0.5000 0.6870; 0.8333 0.7500 0.6870; 0.6667 0.6667 0.9370; 0.8333 0.9167 0.9370"}}, "run_times": ["one phase's search with PET-MAD, and its r²SCAN+rVV10 relaxations in our DFT code (96 atoms): 64 s on 4 vCPUs (AMD EPYC).", "r²SCAN+rVV10 relaxations and responses to fields and strains, for 1 phase, in our DFT code (96 atoms): 151 s on one H200.", "the phases relaxed again in r²SCAN, in our DFT code, with steps from PET-MAD (96 atoms): 71 s on 4 vCPUs (AMD EPYC).", "r²SCAN relaxations and responses to fields and strains, for 1 phase, in our DFT code (96 atoms): 84 s on one H200.", "the phases relaxed again in PBEsol, in our DFT code, with steps from PET-MAD (96 atoms): 41 s on 4 vCPUs (AMD EPYC).", "PBEsol relaxations and responses to fields and strains, for 1 phase, in our DFT code (96 atoms): 75 s on one H200.", "the phases relaxed again in LDA, in our DFT code, with steps from PET-MAD (96 atoms): 71 s on 4 vCPUs (AMD EPYC).", "LDA relaxations and responses to fields and strains, for 1 phase, in our DFT code (96 atoms): 74 s on one H200.", "HSE06 relaxations and responses to fields and strains, for 1 phase, in our DFT code (96 atoms): 249 s on one H200."]}